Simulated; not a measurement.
{"formula": "Zn2TeSe", "space_group": "R3m", "property": "point defect", "of": {"defect": "Te on Se's site"}, "method": {"name": "HSE06 supercell at one k-point, with the atoms held where r²SCAN+rVV10 left them after a search in PBEsol, and corrected for its size", "program": "VASP 6.6.1, with our DFT code for the band gap and the permittivities, and pydefect 0.10.1 for the correction", "known_error": "This sort of defect wasn't checked systematically, but donors' levels deeper than 0.1 eV were 0.3 eV from measured ones on average, and anion vacancies' 0.5 eV."}, "notes": ["Charges from +2 to −2 were calculated, in a supercell of 48 atoms whose images lie 11.0 Å apart. There, at one mean-value k-point, away from Γ, VASP relaxed 15 defect structures with PBEsol, and then, with r²SCAN+rVV10, the best at each charge that the defect held. A relaxation stops, often at its first step in the second functional, once it is predicted to gain under 4 meV more in the first or 8 meV in the second, and that gain is counted. One that runs out of steps may have up to 50 meV left. The size correction (after Kumagai and Oba) uses a static permittivity of 10.0 to 10.2 by axis.", "An electron that might trap itself beside it wasn't sought. Only the nearest neighbours are listed, so longer bonds may be left out.", "The remaining notes are on the crystal's structure and ground state.", "Without spin–orbit coupling, a narrow gap in r²SCAN+rVV10 of a compound of Sb, Te, Hg or Tl can be too wide as well as too narrow.", "With spin–orbit coupling a gap in r²SCAN+rVV10 is usually too narrow, so it needn't be nearer the real one than the gap without."], "caution": "The crystal's structure or ground state is in some doubt; see the notes after the results.", "structure": {"cell": {"a": 4.151, "c": 20.311}, "sites": [["Zn", "3a", 0, 0, 0], ["Zn", "3a", 0, 0, 0.4894], ["Te", "3a", 0, 0, 0.6189], ["Se", "3a", 0, 0, 0.1201]], "relaxed_in": "r²SCAN+rVV10", "starting_structure": "a calculated one from the Materials Project"}, "values": {"host_band_gap_eV": 1.55, "stable_charges": [0], "transition_levels": []}, "ground_state": {"method": "r²SCAN+rVV10", "program": "our DFT code", "energy_above_hull_meV_per_atom": 31, "magnetic_order": "none"}, "notes_on_the_results": {"notes": ["VASP then ran HSE06 on one of the defect's structures and on the perfect cell, with the atoms held. Those are the states that were stable in r²SCAN or might become so, and the hybrid hasn't tested any other charge. The valence-band top is the perfect cell's highest level, moved by r²SCAN's step from its k-point to the true top, and the gap of 1.5 eV is HSE06's by our DFT code. These values leave out spin–orbit coupling, which narrows the ground state's gap by 0.26 eV.", "The defect is neutral at every Fermi level, with no level found in the gap. No positive state was found to be stable in the gap. No negative state was found to be stable in the gap.", "Counting from the valence-band top, the study from r²SCAN+rVV10's energies, in the same gap, has no level in the gap.", "At a charge of 0, it has 4 Zn at 2.59 to 2.64 Å, where Se had 4 Zn at 2.44 to 2.51 Å.", "The remaining notes are on the crystal's structure and ground state.", "Another structure of this formula, one from Alexandria in space group I-42d, lies 17 meV per atom below the crystal."]}, "run_times": {"this_property": ["Our DFT code, r²SCAN single point, 2 runs (4 atoms): 4 s (108 k-points) and 7 s (392 k-points) on 4 vCPUs.", "Our DFT code, r²SCAN single point with band energies, 3 runs (4 atoms): from 5 s (108 k-points, bands at 68 k-points) to 9 s (108 k-points, bands at 3 k-points) on 4 vCPUs, summing to 19 s.", "Our DFT code, HSE06 single point (4 atoms, 196 k-points): 26 s on 16 vCPUs (Intel Xeon).", "Our DFT code, r²SCAN DFPT Γ-point phonons, permittivity and Born charges with their ground state (4 atoms, 256 k-points, 864-point k-mesh for the density and further k-points of its own for the field's response): 2.5 min on 4 vCPUs (Intel Xeon Platinum 8488C).", "pydefect, finite-size charge corrections, 12 runs: 2 to 3 s each on 4 vCPUs (AMD EPYC), summing to 28 s.", "Its runs, timed or not, include those on the perfect crystal, and the semilocal search for the defect's structures."]}}